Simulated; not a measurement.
{"formula": "Mg2Pt5Sb", "space_group": "Pbam", "property": "relaxed structure and formation energy", "method": {"name": "r²SCAN", "program": "our DFT code", "known_error": "On alloys and other crystals with few anions or none in our tests, it missed measured formation enthalpies by 0.05 eV per atom and volumes by 1.5% on average. Its competing phases and elements may have used any of our builds. Put on one zero, their energies agreed within 0.13 meV per atom in nine of ten, but about one magnetic run in fifty ended in another state."}, "notes": ["A learned potential took the relaxation's first steps, and DFT finished it. No distortion of lower symmetry was looked for, except any that an order of spins or orbitals brings, so the crystal may be unstable against one.", "The values with spin–orbit coupling rest on a further run, with no atom moved. All the others leave it out. In our tests on six compounds, our DFT code and VASP differed by 0.01 eV per atom on average in the coupling's effect on the formation energy.", "The hull is built from a list of measured and predicted phases of these elements, in the same method. Most of those were relaxed by a learned potential and then loosely by DFT, which in a few left the potential's cell as it was.", "In our tests the cohesive energies of 22 transition metals missed by 0.4 eV per atom on average, and a compound carries its elements' errors in proportion.", "The states at the Fermi level are averaged over about 0.1 eV.", "A label such as Pt1 counts that element's sites, in the structure's order.", "The formation energy is relative to hcp Mg, fcc Pt and rhombohedral Sb.", "Our list of phases has no other structure of this formula, so none was compared."], "structure": {"cell": {"a": 5.665, "b": 11.093, "c": 4.058}, "sites": [["Mg", "4g", 0.1951, 0.1416, 0], ["Pt", "2b", 0, 0, 0.5], ["Pt", "4g", 0.2234, 0.3849, 0], ["Pt", "4h", 0.0431, 0.7449, 0.5], ["Sb", "2d", 0, 0.5, 0.5]], "relaxed_in": "r²SCAN", "before_relaxation": {"source": "a calculated one from the Alexandria database", "space_group": "Pbam", "cell": {"a": 5.669, "b": 11.299, "c": 4.081}, "sites": [["Mg", "4g", 0.1926, 0.1416, 0], ["Pt", "2b", 0, 0, 0.5], ["Pt", "4g", 0.2184, 0.3842, 0], ["Pt", "4h", 0.0477, 0.7449, 0.5], ["Sb", "2d", 0, 0.5, 0.5]]}}, "values": {"formation_energy_eV_per_atom": -0.672, "energy_above_hull_meV_per_atom": 0, "cohesive_energy_eV_per_atom": 4.97, "band_gap_eV": 0.0, "states_at_fermi_level_per_eV_per_atom": 0.43, "unenhanced_sommerfeld_coefficient_mJ_per_K2_per_mol_of_atoms": 1.0, "density_g_per_cm3": 14.92, "volume_Å3_per_atom": 15.94, "magnetic_order": "none", "formation_energy_with_spin_orbit_eV_per_atom": -0.63, "band_gap_with_spin_orbit_eV": 0.0, "states_at_fermi_level_with_spin_orbit_per_eV_per_atom": 0.43, "dimensions_of_bonding": 3, "is_polar": false, "nearest_neighbours_Å": {"Mg–Pt": 2.69, "Pt–Sb": 2.71}, "neighbours": {"Mg": "10 Pt at 2.69 to 3.01 Å and 2 Sb at 3.09 Å [cuboctahedron]", "Pt1": "4 Mg at 2.79 Å, 2 Sb at 2.83 Å and 6 Pt (2 at 2.84 and 4 at 2.86 Å) [cuboctahedron]", "Pt2": "4 Mg at 2.69 to 3.01 Å, 2 Sb at 2.71 Å and 6 Pt (2 at 2.86, 2 at 2.88 and 2 at 2.91 Å) [cuboctahedron]", "Pt3": "1 Sb at 2.73 Å, 4 Mg (2 at 2.74 and 2 at 2.76 Å) and 7 Pt at 2.83 to 2.91 Å", "Sb": "8 Pt (4 at 2.71, 2 at 2.73 and 2 at 2.83 Å) and 4 Mg at 3.09 Å [cuboctahedron]"}, "shortest_distances_of_other_pairs_Å": {"Mg–Mg": 3.72}, "lowest_mixture_of_other_formulas": [{"formula": "MgPt3", "space_group": "Pm-3m", "share_of_atoms": 0.625, "formation_energy_eV_per_atom": -0.625, "structure_is_from": "the Materials Project"}, {"formula": "MgPt", "space_group": "P4/mmm", "share_of_atoms": 0.188, "formation_energy_eV_per_atom": -0.912, "structure_is_by_analogy": true}, {"formula": "PtSb2", "space_group": "Pa-3", "share_of_atoms": 0.188, "formation_energy_eV_per_atom": -0.53, "structure_is_from": "the Materials Project"}], "energy_above_that_mixture_meV_per_atom": -11}, "notes_on_the_results": {"notes": ["The relaxed crystal is itself among the listed phases, one from Alexandria.", "No lower state came from starting with parallel spins."]}, "run_times": {"relaxation_and_ground_state": ["The learned potential PET-MAD, first guess at the structure, which DFT may not use (16 atoms): 11 s on 4 vCPUs (AMD EPYC).", "Our DFT code, r²SCAN single point, 2 runs (16 atoms): 25 s (32 k-points, spin-polarised) and 25 s (140 k-points, light settings) on 4 vCPUs (Intel Xeon).", "Our DFT code, r²SCAN single point, 3 runs (16 atoms): from 6 s to 16 s (both of those: 140 k-points, spin-polarised, light settings) on 16 vCPUs, summing to 31 s.", "Our DFT code, r²SCAN relaxation (16 atoms, 168 k-points, 6 steps): 21 s on 16 vCPUs (Intel Xeon).", "Our DFT code, r²SCAN single point with band energies (16 atoms, 180 k-points, bands at 170 k-points): 67 s on 16 vCPUs (Intel Xeon).", "Our DFT code, r²SCAN single point with density of states (16 atoms, 105 k-points, 840-point k-mesh for the density of states): 15 s on 16 vCPUs (Intel Xeon).", "Our DFT code, r²SCAN+SOC single point with density of states (16 atoms, 105 k-points, 840-point k-mesh for the density of states): 45 s on 16 vCPUs (AMD EPYC).", "Together these used 52 vCPU-minutes."]}}